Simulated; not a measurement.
{"formula": "NpO2Cl2", "space_group": "Pnma", "property": "Bader charges", "method": {"name": "r²SCAN+U (U = 1 eV on Np), with Bader's analysis of the density", "program": "our DFT code", "known_error": "In our tests on over 100 crystals, our DFT code's and VASP's mean charges of an element differed by 0.01 e in the median, and by about 0.3 e at most, in perchlorates, where our DFT code's match a calculation with all the electrons."}, "notes": ["Sites are numbered by element in the order of the structure's list, and are given only where an element's atoms differ by 0.05 e or more.", "A Bader charge is not an oxidation state: in a salt it's usually smaller, and in an alloy it also counts how the atoms share the space.", "Our own script averages the atoms' charges, and gives any maximum of the density on a bond between two like atoms of a non-metal or metalloid to those atoms.", "The values leave out spin–orbit coupling.", "The remaining notes are on the crystal's structure and ground state.", "The ground state's moments on neptunium are the spins alone, without the orbital moments that spin–orbit coupling brings. The real moments on neptunium, and their order, may be quite different, or they may vanish.", "With spin–orbit coupling a gap in r²SCAN+U is usually too narrow, so it needn't be nearer the real one than the gap without.", "r²SCAN+U can choose the wrong magnetic order, or give one to a crystal that really has none."], "values": {"mean_charges_e": {"Np": 2.8, "O": -0.84, "Cl": -0.56}, "charges_of_unlike_sites_e": {"O1": -0.74, "O2": -0.93}, "mean_basin_volumes_Å3": {"Np": 15.4, "O": 16.5, "Cl": 29.1}}, "structure": {"cell": {"a": 5.806, "b": 8.402, "c": 8.805}, "sites": [["Np", "4c", 0.0747, 0.25, 0.0724], ["O", "4c", 0.3038, 0.25, 0.9484], ["O", "4c", 0.3442, 0.25, 0.2926], ["Cl", "8d", 0.178, 0.5585, 0.1266]], "relaxed_in": "r²SCAN+U (U = 1 eV on Np)", "starting_structure": "a guess, made by putting other elements into another crystal's structure, and relaxing or resizing it with learned potentials"}, "ground_state": {"method": "r²SCAN+U", "program": "our DFT code", "energy_above_hull_meV_per_atom": 0, "magnetic_order": "antiferromagnetic"}, "run_times": {"this_property": ["Our DFT code, r²SCAN+U single point with Bader charges (20 atoms, 90 k-points, spin-polarised): 2.0 min on 16 vCPUs (Intel Xeon)."]}}